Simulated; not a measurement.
{"formula": "Zr5CoSn3", "space_group": "P6_3/mcm", "property": "relaxed structure and formation energy", "method": {"name": "r²SCAN", "program": "dft", "known_error": "On magnetic metals in our tests, it missed measured formation enthalpies by 0.08 eV per atom and volumes by 2% on average. Its competing phases and elements may have used any of our builds. Put on one zero, their energies agreed within 0.13 meV per atom in nine of ten, but about one magnetic run in fifty ended in another state."}, "notes": ["A learned potential took the relaxation's first steps, and DFT finished it. No distortion of lower symmetry was looked for, except any that an order of spins or orbitals brings, so the crystal may be unstable against one.", "The values with spin–orbit coupling rest on a further run, with no atom moved and the spins started along c. All the others leave it out.", "The hull is built from a list of measured and predicted phases of these elements, in the same method. Most of those were relaxed by a learned potential and then loosely by DFT, which in a few left the potential's cell as it was.", "In our tests the cohesive energies of 22 transition metals missed by 0.4 eV per atom on average, and a compound carries its elements' errors in proportion.", "The states at the Fermi level are averaged over about 0.1 eV.", "A label such as Zr1 counts that element's sites, in the structure's order.", "The formation energy is relative to ω-Zr (lower in r²SCAN than its usual form), ferromagnetic fcc Co (lower in r²SCAN than its usual form) and grey Sn.", "Our list of phases has no other structure of this formula, so none was compared.", "r²SCAN puts the magnetic metals Cr, Fe and Co too low in energy beside many of their compounds, so one that has been made can seem unstable, most of all where that element is among its competing phases. In our tests, the formation energies of CoSb, Co₂P, Zr₂Co, HfCo₂, FeGe, FeSi and Cr₃Si lay about 0.1 to 0.2 eV per atom above measured ones, but those of Pt's alloys with Cr or Fe (CrPt₃, FePt, FePt₃ and Fe₃Pt) lay about as far below. r²SCAN puts grey tin, the reference for Sn, about 0.1 eV per atom too far below white tin, the metal (against the real difference in Mehl et al., arXiv:2010.07168). So a metal's formation energy can be about 0.1 eV too high for each Sn atom, as our fit to measured intermetallics also finds, with a wide scatter. That changes its energy above the hull only where elemental Sn is a competing phase.", "r²SCAN can give a metal moments that are too large, or that the real one lacks, and can choose the wrong order."], "values": {"formation_energy_eV_per_atom": -0.575, "energy_above_hull_meV_per_atom": 1, "cohesive_energy_eV_per_atom": 5.35, "band_gap_eV": 0.0, "states_at_fermi_level_per_eV_per_atom": 0.73, "unenhanced_sommerfeld_coefficient_mJ_per_K2_per_mol_of_atoms": 1.72, "density_g_per_cm3": 7.62, "volume_Å3_per_atom": 21.09, "magnetic_order": "ferromagnetic", "kind_of_order_is_decided_in_this_method": true, "net_moment_μB_per_formula_unit": 0.85, "formation_energy_with_spin_orbit_eV_per_atom": -0.577, "band_gap_with_spin_orbit_eV": 0.0, "states_at_fermi_level_with_spin_orbit_per_eV_per_atom": 0.72, "dimensions_of_bonding": 3, "is_polar": false, "nearest_neighbours_Å": {"Zr–Co": 2.63, "Zr–Zr": 2.92, "Zr–Sn": 2.98}, "neighbours": {"Zr1": "8 Zr (2 at 2.92 and 6 at 3.60 Å) and 6 Sn at 3.04 Å", "Zr2": "2 Co at 2.63 Å (67° apart), 5 Sn (2 at 2.98, 1 at 3.07 and 2 at 3.16 Å) and 8 Zr (4 at 3.60 and 4 at 3.65 Å)", "Co": "6 Zr at 2.63 Å and 2 Co at 2.92 Å", "Sn": "9 Zr at 2.98 to 3.16 Å and 2 Sn at 3.47 Å"}, "shortest_distances_of_other_pairs_Å": {"Co–Sn": 3.7}, "lowest_mixture_of_other_formulas": [{"formula": "Zr5Sn3", "space_group": "P6_3/mcm", "share_of_atoms": 0.778, "formation_energy_eV_per_atom": -0.633, "structure_is_from": "the Materials Project"}, {"formula": "Co2ZrSn", "space_group": "Fm-3m", "share_of_atoms": 0.167, "formation_energy_eV_per_atom": -0.396, "structure_is_from": "the Materials Project"}, {"formula": "ZrCo", "space_group": "Pm-3m", "share_of_atoms": 0.056, "formation_energy_eV_per_atom": -0.318, "structure_is_from": "the Materials Project"}], "energy_above_that_mixture_meV_per_atom": 1}, "structure": {"cell": {"a": 8.66, "c": 5.847}, "sites": [["Zr", "4d", "1/3", "2/3", 0], ["Zr", "6g", 0.2526, 0, 0.25], ["Co", "2b", 0, 0, 0], ["Sn", "6g", 0.6075, 0, 0.25]], "relaxed_in": "r²SCAN", "before_relaxation": {"source": "a guess, made by putting other elements into a known structure and scaling its cell", "space_group": "P6_3/mcm", "cell": {"a": 8.627, "c": 5.846}, "sites": [["Zr", "4d", "1/3", "2/3", 0], ["Zr", "6g", 0.2541, 0, 0.25], ["Co", "2b", 0, 0, 0], ["Sn", "6g", 0.6086, 0, 0.25]]}}, "run_times": {"relaxation_and_ground_state": ["The learned potential PET-OMat, first guess at the structure, which DFT may not use (18 atoms): 10 s on 4 vCPUs (AMD EPYC).", "r²SCAN single point, 3 runs (18 atoms): from 15 s (96 k-points, light settings) to 40 s (36 k-points, spin-polarised) on 4 vCPUs (Intel Xeon), summing to 91 s.", "r²SCAN single point, 10 runs (spin-polarised): from 8 s (18 atoms, 96 k-points, light settings) to 5.1 min (72 atoms, 108 k-points) on 16 vCPUs (Intel Xeon), summing to 12 min.", "r²SCAN relaxation, 5 runs (spin-polarised): from 31 s (18 atoms, 324 k-points, 4 steps) to 4.2 min (72 atoms, 108 k-points, 4 steps) on 16 vCPUs, summing to 8.1 min.", "r²SCAN single point with band energies (18 atoms, 432 k-points, bands at 78 k-points, spin-polarised): 66 s on 16 vCPUs (Intel Xeon).", "r²SCAN single point with density of states (18 atoms, 80 k-points, 640-point k-mesh for the density of states, spin-polarised): 33 s on 16 vCPUs (Intel Xeon).", "r²SCAN+SOC single point with density of states (18 atoms, 80 k-points, 640-point k-mesh for the density of states): 88 s on 16 vCPUs (Intel Xeon).", "Together these used 6.4 vCPU-hours."]}}